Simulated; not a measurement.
{"formula": "CaMg2Pd2As2", "space_group": "R-3m", "property": "band gap", "method": {"name": "HSE06, without phonons or spin–orbit coupling", "program": "dft", "known_error": "In our tests HSE06 closed several narrow gaps, of up to 0.3 eV, and an optical one of 0.75 eV. A zero can also be false where the real crystal has a lower symmetry."}, "structure": {"cell": {"a": 4.384, "c": 23.654}, "sites": [["Ca", "3a", 0, 0, 0], ["Mg", "6c", 0, 0, 0.1368], ["Pd", "6c", 0, 0, 0.4328], ["As", "6c", 0, 0, 0.2547]], "relaxed_in": "r²SCAN", "starting_structure": "a calculated one from the Alexandria database"}, "values": {"band_gap_eV": 0.0}, "ground_state": {"method": "r²SCAN", "program": "dft", "energy_above_hull_meV_per_atom": 115, "band_gap_eV": 0.0, "magnetic_order": "none"}, "run_times": {"this_property": ["HSE06 single point with band energies (7 atoms, 108 k-points, bands at 3 k-points): 20 s on 16 vCPUs (AMD EPYC)."]}}